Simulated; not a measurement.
{"formula": "Sr4Ag2Zn", "space_group": "R-3m", "property": "optical response and colour of a metal", "method": {"name": "r²SCAN", "program": "dft", "known_error": "In our tests on 21 metals, its reflectance near 633 nm missed the measured one by 4 percentage points in the median, but by 19 to 28 in copper, TiN and AuAl₂, and in an earlier test by 38 in VN."}, "notes": ["The spectrum is that of independent particles, without local fields or spin–orbit coupling. The free electrons' damping isn't calculated, but taken as 0.1 eV. The transitions between bands are smeared by 0.1 eV, and their lifetimes, which would smooth peaks and dips, are left out.", "A reflectance is a flat surface's at normal incidence, and the colour is that of its mirror reflection in daylight. They and ε are means over polarisations. The film is free-standing and has that mean ε, and the sunlight is AM1.5G. The sphere is far smaller than the wavelength, and a value for a range is a mean over photon energy. The dip is the lowest clear local minimum from 390 to 750 nm, and its place is only rough.", "r²SCAN puts the filled d bands of Ag too high, so any transitions from them begin too low, in a true metal by some tenths of an eV.", "The lowest plasmon is taken as the first energy at which ε₁ rises through zero with an ε₂ under 2, or under 5 if that zero is sharp. The strongest peak of energy loss can lie far higher."], "structure": {"cell": {"a": 5.51, "c": 26.937}, "sites": [["Sr", "6c", 0, 0, 0.1239], ["Sr", "6c", 0, 0, 0.3737], ["Ag", "6c", 0, 0, 0.25], ["Zn", "3a", 0, 0, 0]], "relaxed_in": "r²SCAN", "starting_structure": "a calculated one from the Alexandria database"}, "values": {"unscreened_plasma_energy_of_free_electrons_eV": 3.2, "polarisation_of_plasmon_and_onset": "none, as they are those of the mean ε", "lowest_plasmon_eV": 7.24, "interband_onset_eV": null, "reflectance_percent": {"450 nm": 40, "550 nm": 53, "633 nm": 70, "650 nm": 72}, "permittivity_at_633_nm": {"ε1": -7.1, "ε2": 4.6}, "dip_in_reflectance": {"wavelength_nm": 480, "reflectance_percent": 38}, "interband_ε2": {"0.5 eV": 63, "0.75 eV": 58, "1 eV": 28, "1.25 eV": 17, "1.5 eV": 12, "2 eV": 4.3, "3 eV": 5.2, "5 eV": 2.9}, "plasmonic_quality_−ε1/ε2_at_633_nm": 1.5, "colour_CIELAB": {"L*": 79, "a*": 11, "b*": 16, "C*": 19}, "sunlight_absorbed_by_an_opaque_piece_percent": 35, "daylight_through_a_10_nm_film_percent": 62, "width_of_hyperbolic_range_eV": 0.0, "absorption_of_a_small_sphere_in_water_um2_per_um3": {"400 to 700 nm": 46, "700 to 1350 nm": 6.0}, "mean_interband_ε2_from_800_to_2500_nm": 35}, "ground_state": {"method": "r²SCAN", "program": "dft", "energy_above_hull_meV_per_atom": 68, "magnetic_order": "none"}, "notes_on_the_results": {"notes": ["The mean ε₁ first rises through zero at 3.80 eV, but with an ε₂ of 3.0 that is too damped to count as a plasmon. With such a loss a zero counts only if its width is under a fifth of its energy, and this one's width is 1.79 eV. The lowest zero that is sharp, or has little loss, is the plasmon at 7.24 eV. By axis, the lowest plasmons are: 7.25 eV (a zero at 3.83 eV is too damped) across c and 7.21 eV (a zero at 3.73 eV is too damped) along c.", "Up to 8 eV, the mean ε₂ of the transitions between bands has local peaks of 5.8 at 2.8 eV, 4.3 at 4.3 eV and 1.6 at 7.6 eV. It is already over 1 at 0.3 eV, the lowest energy that is looked at, so no onset is given. A clear window, in which it stays under 1 just above the plasmon, is looked for only where the plasmon lies under 5 eV.", "At 633 nm, depending on the polarisation, it reflects 68% across c and 75% along c, a contrast of 7 points.", "Between 0.5 and 5 eV, a small sphere of it in water absorbs with its most prominent peak at 3.43 eV, where its cross-section for each volume is 98 μm² per μm³ and ε is −2.2 + 3.1i for the polarisation that absorbs most. The sphere's plasmon needs ε₁ near −3.5 and a small ε₂.", "From 7.50 eV to 7.67 eV, ε₁ is negative for one polarisation and positive for another, and that is the widest of several such stretches. But to count as hyperbolic it has to be larger in size than ε₂ in both, and no such range is 0.05 eV wide. Within that stretch it comes nearest at 7.55 eV, where ε is −0.06 + 1.6i across c and 0.07 + 1.6i along c."]}, "run_times": {"this_property": ["r²SCAN single point with independent-particle optics (7 atoms, 256 k-points, 130 bands, k·p interpolation between the k-points): 61 s on 4 vCPUs (AMD EPYC)."]}}